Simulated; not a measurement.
{"formula": "AgTi3Te6", "space_group": "R-3", "property": "magnetic ground state among collinear orders", "method": {"name": "r²SCAN+rVV10", "program": "dft", "known_error": "On metals with no moment on V to Ni or in an f shell in our tests, it told rightly whether a magnet has a net moment or is an antiferromagnet in 4 of 7, gave moments to 7 of 18 that have no magnetic order, and made weak magnets' moments several times too large. Its competing phases and elements may have used any of our builds. Put on one zero, their energies agreed within 0.13 meV per atom in nine of ten, but about one magnetic run in fifty ended in another state."}, "notes": ["The moments are spins alone, and a site's is that within a sphere whose radius is about 0.4 of its atom's shortest bond.", "A label such as Ti1 counts that element's sites, in the structure's order.", "The values with spin–orbit coupling rest on a further run, with no atom moved and the spins started along c. All the others leave it out."], "caution": "Some of these results are doubtful; see the notes after them.", "structure": {"cell": {"a": 6.678, "c": 20.639}, "sites": [["Ag", "3a", 0, 0, 0], ["Ti", "3b", 0, 0, 0.5], ["Ti", "6c", 0, 0, 0.1628], ["Te", "18f", 0.0028, 0.3474, 0.9143]], "relaxed_in": "r²SCAN+rVV10", "starting_structure": "a calculated one from the Open Quantum Materials Database"}, "values": {"magnetic_order": "antiferromagnetic", "kind_of_order_is_decided_in_this_method": false, "net_moment_μB_per_formula_unit": 0.0, "site_moments_μB": {"Ti1": [0.31, -0.31], "Ti2": [0.39, -0.39], "Te": [0.04, -0.04]}, "with_spin_orbit": {"sizes_of_spin_moments_μB": {"Ti": 0.39}}, "without_it_on_the_same_k_points": {"sizes_of_spin_moments_μB": {"Ti": 0.37}}, "list_of_orders": [{"order": "the ground state's order (spins opposed in none of the Ti1–Ti1 pairs at 6.68 Å, none of the Ti2–Ti2 pairs at 6.68 Å and all at 6.72 Å)", "energy_meV_per_magnetic_atom": -1.4}, {"order": "parallel spins", "energy_meV_per_magnetic_atom": 0}, {"order": "spins opposed in 1/3 of the Ti1–Ti1 pairs at 6.68 Å, none of the Ti2–Ti2 pairs at 6.68 Å and all at 6.72 Å (0.3 μB on only 2/3 of the Ti)", "energy_meV_per_magnetic_atom": 1.4}]}, "ground_state": {"method": "r²SCAN+rVV10", "program": "dft", "energy_above_hull_meV_per_atom": 38}, "notes_on_the_results": {"notes": ["By their coarse meshes of k-points, the list's energies can be several meV off.", "The magnetic order is undecided, since the lowest states are too close to rank with confidence. One of them has a net moment of 0.8 μB per formula unit, and the values are for another. Spins are parallel out to 6.68 Å, and opposed in all of the Ti2–Ti2 pairs at 6.72 Å and in all of the Ti1–Ti2 pairs at 6.96 Å. The spins form alternating (001) layers, 6.9 Å apart. DFT often gives a metal weak moments that the real one lacks, so this one's may not be real.", "This is the lowest state found from 11 collinear starts. The list's distances and energies, per Ti, are from rougher runs with fewer k-points, on the structure relaxed from parallel spins. With the full k-points, and relaxed only where that promised a gain, this state lies 1.4 meV per Ti below parallel spins. Relaxing this order promised next to no gain, so its structure is the one to which the parallel start relaxed. The list leaves out the state without moments, which lies at +2.0."]}}